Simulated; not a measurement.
{"formula": "Y8Ge3Te4Se", "space_group": "R-3m", "property": "orbital make-up of the electronic states", "method": {"name": "r²SCAN+rVV10, with Löwdin's projections of the states", "program": "our DFT code", "known_error": "In our tests on 61 crystals, our DFT code and VASP agreed within 0.05 eV on a centre and 1 point on a share nine times in ten, but another choice of orbitals often changes a share by 10 to 60% of itself, and typically moves a centre by 0.1 eV, or by 0.3 for an early metal's d and 0.7 for a metal's p."}, "notes": ["Our DFT code projects the states on free atoms' orbitals, made orthogonal by Löwdin's method, and our own script averages over energy, so counts and shares are approximate.", "A shell's centre is the mean energy of the middle 80% of its filled states, over all its element's atoms, and its marks are the means around their 10% and 90% points. Its count includes its share of the bonds, so a formally empty shell has one too.", "Energies are from the Fermi level, and states are counted down to −17 eV. A shell may have gaps between its marks, so its centre is a mean and needn't be a level. Weight in a distant band can pull a mark far out, and the centre too.", "Densities of states are of both spins, and are converged to about 5%, except beside narrow peaks and in dips. Those at the Fermi level are averaged over about 0.1 eV, so beside a steep edge they take in its tail.", "The rest of the states lies in shells that aren't named, such as most elements' outer s, or in no orbital, as between the atoms. Most metals' empty p shells aren't projected on, so their neighbours' counts and shares take in part of that weight.", "The d shell of Y is wide enough to take in part of the neighbours' states, so its weight in the filled states and at the Fermi level can be too high.", "These states are calculated without spin–orbit coupling, which would split Se 4p and Te 5p."], "structure": {"cell": {"a": 8.429, "c": 21.133}, "sites": [["Y", "6c", 0, 0, 0.2401], ["Y", "18h", 0.1625, 0.8375, 0.0932], ["Ge", "9d", 0.5, 0, 0.5], ["Te", "3a", 0, 0, 0], ["Te", "9e", 0.5, 0, 0], ["Se", "3b", 0, 0, 0.5]], "relaxed_in": "r²SCAN+rVV10", "starting_structure": "a calculated one from the Alexandria database"}, "values": {"filled_shells": {"Y 4d": {"electrons_per_atom": 2.0, "centre_eV": -3.1, "lower_mark_eV": null, "upper_mark_eV": -0.8}, "Ge 4s": {"electrons_per_atom": 1.4, "centre_eV": -8.4, "lower_mark_eV": -8.7, "upper_mark_eV": -7.4}, "Ge 4p": {"electrons_per_atom": 3.3, "centre_eV": -1.95, "lower_mark_eV": -3.4, "upper_mark_eV": -1.3}, "Te 5s": {"electrons_per_atom": 1.6, "centre_eV": -12.37, "lower_mark_eV": -12.7, "upper_mark_eV": -11.8}, "Te 5p": {"electrons_per_atom": 4.6, "centre_eV": -4.0, "lower_mark_eV": -5.2, "upper_mark_eV": -2.6}, "Se 4p": {"electrons_per_atom": 4.6, "centre_eV": -4.87, "lower_mark_eV": -5.5, "upper_mark_eV": -3.7}}, "states_at_the_fermi_level_per_eV_per_atom": 0.26, "mean_states_per_eV_per_atom_in_ranges_from_the_fermi_level": {"−1.5 to 0 eV": 0.24, "−0.3 to 0 eV": 0.21, "0 to 0.3 eV": 0.34, "0 to 1.5 eV": 0.46}, "shares_at_the_fermi_level_percent": {"Y 4d": 82, "Ge 4p": 6, "Te 5p": 6, "Se 4p": 1, "the rest": 5}, "states_at_the_fermi_level_per_eV_per_atom_of_its_element": {"Y 4d": 0.43, "Ge 4s": 0.002, "Ge 4p": 0.081, "Te 5s": 0.002, "Te 5p": 0.06, "Se 4p": 0.037}}, "ground_state": {"method": "r²SCAN+rVV10", "program": "our DFT code", "energy_above_hull_meV_per_atom": 0, "magnetic_order": "none"}, "notes_on_the_results": {"notes": ["Part of Y 4d lies far down, among the s bands, which pull its lower mark down to −8.4 eV, so that isn't given as a value.", "Within 1.5 eV of the Fermi level the density of states, per eV and atom and averaged over about 0.1 eV, is highest (0.75) at the upper end of that range. Within 1.5 eV of the Fermi level it is lowest (0.069) at −0.80 eV."]}, "run_times": {"this_property": ["Our DFT code, r²SCAN+rVV10 single point with density of states (16 atoms, 5×5×5 k-mesh, 10×10×10 k-mesh for the density of states): 44 s on 16 vCPUs (AMD EPYC)."]}}